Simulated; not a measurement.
{"formula": "LaFeGa2", "space_group": "Cmcm", "property": "altermagnetism and spin splitting", "method": {"name": "r²SCAN", "program": "dft", "known_error": "Its classing of a given order agreed with a second analysis for all 137 antiferromagnets in our tests, so it is as sure as the calculated order and structure."}, "notes": ["These values belong to the calculated collinear order, which may well not be the real one, and another order would have others.", "The remaining notes are on the crystal's structure and ground state.", "r²SCAN puts the magnetic metals Cr, Fe and Co too low in energy beside many of their compounds, so one that has been made can seem unstable, most of all where that element is among its competing phases.", "r²SCAN can give a metal moments that are too large, or that the real one lacks, and can choose the wrong order."], "caution": "The crystal's structure or ground state is in some doubt; see the notes after the results.", "values": {"is_altermagnet": false, "largest_spin_moment_within_a_sphere_μB": 2.73}, "structure": {"cell": {"a": 4.122, "b": 11.406, "c": 6.926}, "sites": [["La", "4c", 0, 0.0627, 0.25], ["Fe", "4c", 0, 0.7857, 0.25], ["Ga", "8f", 0, 0.3415, 0.06]], "relaxed_in": "r²SCAN", "starting_structure": "a guess, made by putting other elements into a known structure and scaling its cell"}, "ground_state": {"method": "r²SCAN", "program": "dft", "energy_above_hull_meV_per_atom": 247, "magnetic_order": "antiferromagnetic"}, "notes_on_the_results": {"notes": ["In the calculated order, spins are parallel out to 4.12 Å, and opposed in all of the Fe–Fe pairs at 5.99 Å and in all at 6.06 Å. The real crystal's pattern can be another.", "It isn't an altermagnet, since a translation takes one spin's atoms to the other's, which makes the two spins' bands the same at every k-point. None of the orders that were searched is one.", "The remaining notes are on the crystal's structure and ground state.", "Another structure of this formula, one built by analogy with a form of LaNiGa₂, in space group Cmmm, lies 83 meV per atom below the crystal."]}}